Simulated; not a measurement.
{"formula": "Ho2Te4O11", "space_group": "C2/c", "property": "large polarons", "method": {"name": "r²SCAN, by Fröhlich's model and Feynman's solution of it, from the band masses, the Born charges and the vibrations at Γ", "program": "our DFT code", "known_error": "In our tests on six simple semiconductors and halides, the electrons' coupling lay within 20% of the value that follows from measurements in five (listed by Devreese, arXiv:cond-mat/0004497) and was half of it in CuCl (whose measured phonon we took from memory), and holes, edges of d or f bands and compounds of Pb, Bi or Po weren't tested; none of those tests used our PAW files with 4f in the core."}, "notes": ["Spin–orbit coupling is left out. Where an edge is made of the levels of Te, other than s levels, it can change that carrier's mass severalfold, and the other values change with the mass.", "With 4f held in the core, the band edges are those of the other electrons, and the real crystal may have a 4f level between them.", "Masses are in electron masses, at the polar phonons' energy from each band edge, and α is the Fröhlich coupling. The model leaves out short-range forces, which can trap a carrier whatever its α.", "Here k is in the reciprocal vectors of the cell that is given.", "The remaining notes are on the crystal's structure and ground state.", "Ho is calculated as trivalent, with its 4f electrons held in the core, so their moment and levels are left out. Its PAW file is pslibrary's, regenerated with an added f projector that was set by agreement with VASP.", "The gap in r²SCAN is usually too narrow, but the 4f levels that are left out, above all Pr's and Tb's, can really lie inside a wide gap, and make the real one narrower still.", "The ground state's values with spin–orbit coupling are our DFT code's without it, plus the changes that VASP finds in r²SCAN, since our DFT code can't add it with our PAW files that hold 4f electrons in the core."], "values": {"electron_frohlich_coupling": null, "electron_polaron_binding_meV": null, "electron_polaron_mass_m_e": null, "hole_frohlich_coupling": 4.27, "hole_polaron_binding_meV": 234, "hole_polaron_mass_m_e": 7.0, "mean_longitudinal_polar_phonon_meV": 51}, "structure": {"cell": {"a": 12.348, "b": 5.107, "c": 16.091, "beta": 105.7}, "sites": [["Ho", "8f", 0.1185, 0.2485, 0.0363], ["Te", "8f", 0.1213, 0.2202, 0.698], ["Te", "8f", 0.1285, 0.219, 0.3747], ["O", "4e", 0, 0.6513, 0.25], ["O", "8f", 0.0236, 0.0806, 0.5949], ["O", "8f", 0.0702, 0.3914, 0.4557], ["O", "8f", 0.1467, 0.4433, 0.1664], ["O", "8f", 0.208, 0.0461, 0.947], ["O", "8f", 0.2464, 0.0629, 0.6257]], "relaxed_in": "r²SCAN", "starting_structure": "a measured one from the Crystallography Open Database"}, "ground_state": {"method": "r²SCAN", "program": "our DFT code", "energy_above_hull_meV_per_atom": 0, "magnetic_order_without_4f_moments": "none"}, "notes_on_the_results": {"notes": ["ε∞ is 4.42 and ε₀ is 22.3, and 1/ε∞ − 1/ε₀, as a mean over directions, is 0.172. The longitudinal polar modes that screen most lie between 22 and 99 meV. One mean stands for them only roughly.", "Electrons, at a point near k = (1, 0.4, 0): the conductivity mass is 2.4, and α uses ⟨√m⟩² = 1.6. Summed over the polar modes, α is 3.76, and with a mean phonon of 51 meV the length √(ħ/2mω) is 6.7 Å. The polaron is bound by 203 meV, and its mass is 5.9. None of these numbers for the electrons counts as a value, since in r²SCAN another valley, or a flat stretch of the band, lies within 0.05 eV of their edge, and the model leaves that out.", "Holes, at Γ: the conductivity mass is 2.0, and α uses ⟨√m⟩² = 2.1. Summed over the polar modes, α is 4.27, and with a mean phonon of 51 meV the length √(ħ/2mω) is 5.9 Å. The polaron is bound by 234 meV, and its mass is 7.0. With the band's anisotropy, the coupling adds to the polaron's mass, to first order, as α = 5.30 would in a round band. By direction and band, the masses run from about 0.83 to 4.1 or more, so one mass stands for them only roughly. So heavy a carrier, with so short a length, may really be a small polaron, which this model doesn't describe. The band is no ellipsoid, and by a rough estimate its warping could change the polaron's mass by a tenth to a fifth. Another valley at a point near k = (1, 0.21, 0), 0.08 eV further from the gap, is left out.", "Each band within 0.12 eV of an edge is calculated out to 0.4 Å⁻¹ from it, and interpolated smoothly between the calculated directions. The conductivity mass is from the carriers' mean squared speed in those bands, by Boltzmann's weights. Their kT is set to two fifths of the phonons' energy, so that a parabolic band's current would be carried at that energy.", "For the coupling and the range of masses, a band is taken as a parabola in each direction, which understates α and the polaron's mass where it flattens further out. Where it doesn't reach the phonons' energy, the parabola is fitted where it comes nearest to that, and is rough. In the coupling, a split-off band counts by its Boltzmann factor at 300 K, or is left out if it's over 0.04 eV away and flat in some direction. A polaron's mass is the conductivity mass times the factor that Feynman's whole solution gives for the ellipsoid that best fits its band."]}, "run_times": {"this_property": ["Our DFT code, r²SCAN DFPT Γ-point phonons, permittivity and Born charges with their ground state (34 atoms, 25 k-points, 192-point k-mesh for the field's response in a reduced basis): 53 min on 16 vCPUs (AMD EPYC).", "Our DFT code, r²SCAN single point with band energies, 5 runs (34 atoms, 25 k-points): from 16 s (bands at 8 k-points) to 93 s (bands at 196 k-points) on 16 vCPUs (Intel Xeon), summing to 3.6 min.", "Our DFT code, r²SCAN single point with band energies (34 atoms, 25 k-points, bands at 169 k-points): 2.1 min on 16 vCPUs (Intel Xeon).", "Together these used 16 vCPU-hours."]}}